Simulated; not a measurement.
{"formula": "SrAl2As2O7", "space_group": "R32", "property": "lattice thermal conductivity", "of": {"temperature_K": 600}, "method": {"name": "the phonons' Boltzmann equation with three-phonon, four-phonon and isotope scattering, and wave-like tunnelling between branches, on forces from r²SCAN", "program": "The DFT code, phono3py 4.13 and FourPhonon 1.3, with our own scripts for the force constants", "known_error": "In our test of r²SCAN near 300 K on 44 crystals that are bonded in three dimensions, it lay typically 13% above single crystals' measured values and 50% above polycrystals', and one in ten was off by a factor of 2."}, "notes": ["The crystal is taken as perfectly ordered, and any mixing of its elements on one kind of site, as in a solid solution, would usually lower the conductivity, and greatly if their masses differ widely.", "The conductivity is a mean over directions, for the perfect lattice as it is at 0 K, whether or not that survives to this temperature.", "The force constants were fitted to the forces in 118 randomly displaced supercells, with Born charges found by perturbation theory with r²SCAN.", "The strongest bonds set the cubic forces' share, which says little of a loosely held atom.", "The carriers' medians are weighted by the heat that each mode carries, and that of the free path needn't be the product of the other two. These medians follow whichever modes still carry the heat, so more scattering can raise them.", "Branches are counted from the lowest at each wavevector.", "The phonons' mesh has 729 wavevectors, and a listed mode's share of the heat is that of all its equivalent wavevectors together. The modes nearest Γ also stand for the longer waves that the mesh misses, so their shares, and those of the lowest frequencies, depend on the mesh. The four-phonon rates are sampled at random, so the lifetime and share of a mode that is scattered mostly that way can be far off.", "Tunnelling between branches is in the conductivity, and is left out of the shares of the heat and of the medians.", "The grains' walls are taken to scatter every phonon. The values by axis within one grain have the bulk crystal's tunnelling.", "An element's sites are numbered in the order in which the structure lists them.", "Wavevectors q are in the reciprocal axes of the conventional cell.", "The remaining notes are on the crystal's structure and ground state.", "The gap in r²SCAN is typically 20 to 30% too narrow, by our tests."], "structure": {"cell": {"a": 5.2, "c": 23.623}, "sites": [["Sr", "3a", 0, 0, 0], ["Al", "6c", 0, 0, 0.4283], ["As", "6c", 0, 0, 0.2284], ["O", "3b", 0, 0, 0.5], ["O", "18f", 0.0123, 0.4052, 0.9334]], "relaxed_in": "r²SCAN", "starting_structure": "a calculated one from the Open Quantum Materials Database"}, "values": {"conductivity_W_per_m_K": 2.3, "conductivity_by_axis_W_per_m_K": {"a": 2.5, "b": 2.5, "c": 1.9}, "isotopically_pure_conductivity_W_per_m_K": 2.3, "conductivity_in_100_nm_grains_W_per_m_K": 2.0, "conductivity_by_axis_within_one_100_nm_grain_W_per_m_K": {"a": 2.2, "b": 2.2, "c": 1.6}, "frequency_below_which_heat_is_carried_in_100_nm_grains_cm-1": {"50%": 67, "90%": 280}, "percent_of_heat_by_the_lowest_three_branches_in_100_nm_grains": 62, "lattice_thermal_diffusivity_mm2_per_s": 0.93, "isochoric_heat_capacity_MJ_per_m3_K": 2.44, "heat_carriers": {"median_free_path_nm": 9.1, "median_speed_km_per_s": 2.7, "median_lifetime_ps": 2.9, "percent_of_heat_capacity_that_carries_half_the_heat": 1.5}, "frequency_below_which_heat_is_carried_cm-1": {"50%": 62, "90%": 213}, "percent_of_heat_by_frequency_cm-1": {"0 to 100": 80, "100 to 200": 10, "200 to 300": 3, "300 to 400": 2, "400 to 500": 0, "500 to 600": 0, "over 600": 5}, "percent_of_heat_by_branch": {"1": 20, "2": 29, "3": 17, "4": 8, "5": 7, "6": 3, "7 to 36": 17}, "modes_that_carry_the_most_heat": [{"branch": 2, "at": "q = (1/9, 0, 0)", "equivalent_wavevectors": 6, "frequency_cm-1": 26, "speed_km_per_s": 3.1, "lifetime_ps": 19, "percent_of_heat": 3.8}, {"branch": 3, "at": "q = (1/9, 0, 0)", "equivalent_wavevectors": 6, "frequency_cm-1": 51, "speed_km_per_s": 5.8, "lifetime_ps": 4.9, "percent_of_heat": 3.4}, {"branch": 2, "at": "q = (1/9, 0, 1/3)", "equivalent_wavevectors": 6, "frequency_cm-1": 27, "speed_km_per_s": 3.3, "lifetime_ps": 15, "percent_of_heat": 2.7}, {"branch": 1, "at": "q = (1/9, 0, 1/3)", "equivalent_wavevectors": 6, "frequency_cm-1": 25, "speed_km_per_s": 2.8, "lifetime_ps": 19, "percent_of_heat": 2.5}, {"branch": 3, "at": "q = (0, 1/9, 1/3)", "equivalent_wavevectors": 6, "frequency_cm-1": 51, "speed_km_per_s": 5.5, "lifetime_ps": 4.7, "percent_of_heat": 2.4}, {"branch": 1, "at": "q = (0, 1/9, 1/3)", "equivalent_wavevectors": 6, "frequency_cm-1": 28, "speed_km_per_s": 3.4, "lifetime_ps": 10, "percent_of_heat": 2.0}, {"branch": 3, "at": "q = (1/9, 0, 1/3)", "equivalent_wavevectors": 6, "frequency_cm-1": 53, "speed_km_per_s": 5.2, "lifetime_ps": 4.1, "percent_of_heat": 1.9}, {"branch": 2, "at": "q = (1/9, 1/9, 1/3)", "equivalent_wavevectors": 12, "frequency_cm-1": 45, "speed_km_per_s": 3.2, "lifetime_ps": 7.0, "percent_of_heat": 1.8}], "heat_capacity_weighted_anharmonic_linewidth_percent_of_frequency": 4.0, "cubic_forces_at_classical_thermal_displacements_percent_of_harmonic": 21, "four_phonon_percent_of_heat_carrying_phonons_scattering": 20, "tunnelling_percent_of_conductivity": 18}, "ground_state": {"method": "r²SCAN", "program": "dft", "energy_above_hull_meV_per_atom": 1, "magnetic_order": "none"}, "notes_on_the_results": {"notes": ["The conductivity would be 22% higher without four-phonon scattering, and unchanged in the relaxation-time approximation.", "Our own correction for the longest sound waves, which phono3py's mesh samples poorly, gives 9% of the conductivity.", "Tunnelling isn't calculated again for the mean values without four-phonon scattering, with one isotope of each element and in grains, but is held at 0.41 W/(m K).", "By the fitted force constants, the lowest optical mode at Γ is 56 cm⁻¹, moving the atoms mostly perpendicular to c, with 49% of its kinetic energy on As, 39% on O (37% on O2) and 12% on Al; and the lowest mode of the waves that double the cell, at q = (0, 0, 3/2), is 32 cm⁻¹, moving the atoms mostly perpendicular to c, with 46% of its kinetic energy on As, 29% on O (29% on O2), 14% on Sr and 11% on Al. Under 40 cm⁻¹ the fit can be off by tens of cm⁻¹, and can hide a weak instability.", "A separate calculation of its harmonic spectrum, by frozen waves, found no imaginary mode at its own wavevectors."]}, "run_times": {"this_property": ["Drawing of randomly displaced supercells: 2 s on 4 vCPUs (Intel Xeon).", "r²SCAN single point, 68 runs: from 8 s (36 atoms, 6 k-points) to 54 s (60 atoms, 4 k-points) on 4 vCPUs, summing to 21 min.", "r²SCAN single point, 54 runs: from 5 s (48 atoms, 2×2×2 k-mesh) to 17 s (60 atoms, 6 k-points) on 16 vCPUs, summing to 7.9 min.", "r²SCAN DFPT permittivity and Born charges with their ground state (12 atoms, 49 k-points, further k-points of its own for the field's response): 20 s on 4 vCPUs (Intel Xeon Platinum 8488C).", "phono3py and FourPhonon, phonon Boltzmann transport with three-phonon scattering and randomly sampled four-phonon processes, after a fit of force constants to given forces (12 atoms, 729 three-phonon q-points): 3.2 min on 16 vCPUs (AMD EPYC).", "Together these used 4.4 vCPU-hours."]}}